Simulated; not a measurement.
{"formula": "SnSe", "space_group": "Pnma", "property": "relaxed structure and formation energy", "method": {"name": "r²SCAN+rVV10", "program": "dft", "known_error": "On layered crystals in our tests, it missed measured formation enthalpies by 0.08 eV per atom and volumes by 1.9% on average. Its competing phases and elements may have used any of our builds. Put on one zero, their energies agreed within 0.13 meV per atom in nine of ten, but about one magnetic run in fifty ended in another state."}, "notes": ["The values with spin–orbit coupling rest on a further run, with no atom moved. All the others leave it out.", "The hull is built from a list of measured and predicted phases of these elements, in the same method. Most of those were relaxed by a learned potential and then loosely by DFT, which in a few left the potential's cell as it was.", "The formation energy is relative to grey Sn and trigonal Se."], "caution": "Some of these results are doubtful; see the notes after them.", "structure": {"cell": {"a": 11.528, "b": 4.121, "c": 4.577}, "sites": [["Sn", "4c", 0.1179, 0.25, 0.1162], ["Se", "4c", 0.3536, 0.25, 0.0145]], "relaxed_in": "r²SCAN+rVV10", "before_relaxation": {"source": "a calculated one from the Open Quantum Materials Database", "space_group": "Pmc2_1", "cell": {"a": 4.173, "b": 4.541, "c": 11.648}, "sites": [["Sn", "2a", 0, 0.1292, 0], ["Sn", "2b", 0.5, 0.3584, 0.2358], ["Se", "2a", 0, 0.2316, 0.7625], ["Se", "2b", 0.5, 0.2811, 0.4724]]}}, "values": {"formation_energy_eV_per_atom": -0.479, "energy_above_hull_meV_per_atom": 0, "cohesive_energy_eV_per_atom": 3.56, "band_gap_eV": 0.87, "gap_is_direct": false, "least_direct_gap_eV": 1.13, "density_g_per_cm3": 6.04, "volume_Å3_per_atom": 27.18, "magnetic_order": "none", "formation_energy_with_spin_orbit_eV_per_atom": -0.469, "band_gap_with_spin_orbit_eV": 0.84, "least_direct_gap_with_spin_orbit_eV": 1.12, "dimensions_of_bonding": 2, "is_polar": false, "nearest_neighbours_Å": {"Sn–Se": 2.76}, "neighbours": {"Sn": "6 Se (3 at 2.76 to 2.77 and 3 at 3.46 to 3.48 Å) and 2 Sn at 3.57 Å", "Se": "6 Sn (3 at 2.76 to 2.77 and 3 at 3.46 to 3.48 Å)"}, "lowest_mixture_of_other_formulas": [{"formula": "Sn5Se6", "space_group": "C2/m", "share_of_atoms": 0.917, "formation_energy_eV_per_atom": -0.422, "structure_is_from": "Alexandria"}, {"formula": "Sn", "share_of_atoms": 0.083}], "energy_above_that_mixture_meV_per_atom": -91}, "measured": ["Measured: band gap 0.9 eV (orthorhombic GeS type).", "Measured: band gap 0.9 eV (approximate).", "Measured: cohesive energy 619 kJ/mol, or 3.21 eV per atom (heats of formation).", "Measured: cohesive energy 619 kJ/mol (heats of formation).", "Measured: density 6.18 g/cm³ (orthorhombic distorted rock salt, 300 K).", "Measured: density 6.179 g/cm³.", "Measured: density 6.18 g/cm³ (theoretical (fully dense) density).", "Measured: formation enthalpy -92 kJ/mol (298 K).", "Measured: formation enthalpy -92 kJ/mol, or -0.477 eV/atom (298 K).", "Measured: formation enthalpy -83.27 kJ/mol (298 K, Knudsen effusion mass spectrometry).", "Measured: smallest direct gap 1.3 eV (bulk).", "Measured: smallest direct gap 1.05 eV (orthorhombic layered Pmcn, 300 K, polarised white-light reflection/transmission).", "Measured on SnSe (Fm-3m): volume 27.27 Å³/atom (diffraction)."], "notes_on_the_results": {"notes": ["DFT reaches this structure both by itself and after a learned potential has taken the relaxation's first steps. No distortion of lower symmetry was looked for, except any that an order of spins or orbitals brings, so the crystal may be unstable against one.", "The crystal's relaxation began in space group Pmc2_1 with 8 atoms in the primitive cell, and ended within 0.03 Å of the higher symmetry of space group Pnma.", "Through its 6 Se, Sn shares edges with 12 Sn, and corners with 6 Sn (Sn–Se–Sn 141 to 163°).", "The strongest bonds, judged by their lengths, form layers, and the shortest contact between those is Sn–Se at 3.48 Å.", "Another structure of this formula, one from the Materials Project in space group Fm-3m, lies 41 meV per atom above the crystal.", "Not all of this formula's structures in our list were calculated, and another may lie nearer to the crystal in energy than the one that is 41 meV per atom higher.", "The relaxed crystal is itself among the listed phases, one from the Materials Project, and the Materials Project or the COD lists a sample in that entry's space group, which needn't be the relaxed crystal's.", "No moments survive from a start with parallel spins.", "The band gap is indirect, from a point near k = (0, 0, 0.33) to a point near k = (0, 0.32, 0). The least direct gap lies at a point near k = (0, 0.32, 0). Here k is in the reciprocal axes of the conventional cell.", "At its size, the gap in r²SCAN+rVV10 is typically 20 to 40% too narrow, by our tests, and can be under half the real one."]}, "run_times": {"relaxation_and_ground_state": ["The learned potential PET-MAD, first guess at the structure, which DFT may not use (8 atoms): 15 s on 4 vCPUs (AMD EPYC).", "r²SCAN+rVV10 single point, 3 runs (8 atoms): from 9 s (32 k-points) to 21 s (48 k-points, spin-polarised) on 4 vCPUs (AMD EPYC), summing to 49 s.", "r²SCAN+rVV10 relaxation, 3 runs (8 atoms): from 20 s (48 k-points, 5 steps) to 32 s (40 k-points, 8 steps) on 4 vCPUs (AMD EPYC), summing to 74 s.", "r²SCAN+rVV10 relaxation (8 atoms, 192 k-points, 9 steps): 17 s on 16 vCPUs (AMD EPYC).", "r²SCAN+rVV10 single point with band energies (8 atoms, 48 k-points, bands at 84 k-points): 8 s on 16 vCPUs (AMD EPYC).", "r²SCAN+rVV10 single point with band energies, 3 runs (8 atoms, 48 k-points): from 9 s (bands at 6 k-points) to 15 s (bands at 37 k-points) on 4 vCPUs (AMD EPYC), summing to 37 s.", "r²SCAN+rVV10+SOC single point with band energies (8 atoms, 32 k-points, bands at 14 k-points): 13 s on 16 vCPUs (AMD EPYC).", "Together these used 22 vCPU-minutes."]}}